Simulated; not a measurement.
{"material": "amorphous SiO₂/largely crystalline HfO₂ with an oxide layer of 75% Mo and 25% Gd", "family": "dipole layers between amorphous silica and largely crystalline hafnia", "design": {"dopant": "Mo", "codopant": "Gd", "share": 25}, "added_cations_1e14_per_cm2": {"Gd": 1.81, "Mo": 5.44}, "method": "Learned potentials made this structure. NEP89 quenched the two films, and PET-MAD relaxed them, and then, with every mass set to 25 u, melted the middle of the stack at 5000 K, held it at 3200 K for 4.5 ps, cooled it to 1400 K in 9 ps and then to 100 K, and relaxed it. r²SCAN in VASP at 420 eV (PAW, Γ point, dipole correction) then relaxed it for up to 12 steps, towards 0.12 eV/Å. Atoms tagged 0 stayed where the potentials put them, and those tagged 2 moved as one body. A threshold shift is the vacuum step of a blank, which is the same stack with a layer of HfO₂, less this stack's. The learned potential is poor for open 4f shells, so it melted Y in place of Gd, and only the DFT relaxation tells the two apart. There Gd is trivalent, with its 4f electrons held in the core, so their levels are left out of the gap. Our DFT code has no PAW file of Eu, Gd or Yb with 4f in the core, so VASP calculated these cells. The undoped ones are our DFT code's.", "check_against_measurements": "This method missed its check: for six elements, differences between mean shifts were 0.32 V off, where 0.25 was allowed and predicting no change gives 0.44. That supports a large change's direction, and not its size. The other quantities are unchecked. Measured with Gd alone, in other stacks: about −0.35 V from a cap of unknown dose, though +0.11 V without the gate's silicon overlayer (Caraveo-Frescas et al., Applied Physics Letters, 2012). No measured shift was compared for Mo.", "limits": "There is no silicon channel, gate metal or fixed charge, and the layer was put at the interface by hand. The potentials have no explicit long-range electrostatics. PET-MAD's energies favour large dipoles more than r²SCAN's do, so it probably exaggerates differences between layers. The slab's free faces can set its gap. The melt's height is fixed by an assumed volume for each oxide, which the added thickness mostly repeats.", "note": "This is one small glass. Its step scatters from glass to glass by 0.6 to 1.2 V, depending on the layer, so only the mean of many is a prediction. A state's shares are of its weight inside VASP's PAW spheres, and another division would give other shares.", "zero_of_the_shifts": "The blank only adds HfO₂ to HfO₂, which should shift nothing, yet its vacuum step lies 0.26 ± 0.05 V from that of the stack with no layer, for an unknown cause. So the zero of these shifts is unsure by about that much, and those from the blank were mostly more negative than the measured ones.", "threshold_shift_of_all_cells_V": {"mean": -0.372, "standard_error": 0.076, "cells": 127, "mean_from_the_stack_with_no_layer": -0.111}, "r2SCAN": {"vacuum_step_hafnia_less_silica_eV": -1.266, "slab_gap_eV": 3.01, "highest_filled_state_shares": {"O": 0.95, "Si": 0.0, "Hf": 0.05, "Gd": 0.0, "Mo": 0.0}, "lowest_empty_state_shares": {"O": 0.22, "Si": 0.02, "Hf": 0.0, "Gd": 0.03, "Mo": 0.73}, "threshold_shift_V": -0.304, "largest_force_left_eV_per_angstrom": 0.215, "dopants": {"Gd": {"effective_coordination_number": 5.84, "oxygen_bond_angstrom": 2.285, "share_of_its_oxygens_on_Si": 0.17, "share_of_its_oxygens_on_Hf": 0.17}, "Mo": {"effective_coordination_number": 3.96, "oxygen_bond_angstrom": 1.787, "share_of_its_oxygens_on_Si": 0.19, "share_of_its_oxygens_on_Hf": 0.35}}, "Si_O_Si_bridges": 45, "oxygens_on_one_Si": 6, "O_O_bonds": 0}, "structure_from_the_learned_potentials": {"cell_angstrom": [10.5, 10.5, 30.0], "elements": "O Si Si O O Si Si O O Si O O O O O O Si Si O O O O O Si O O O O O Si O O Si Si Si O O O O O Si O Si O O Si O Si O O O O O O Si Si Si O Si O Si O O O O O Si Si Si O O O O O O O Hf O O Hf Hf O Hf O Hf O O Hf O O O Hf O O Hf O Hf O O Hf O O O O Hf O O O Hf Hf O O O Hf O Hf O Hf O O O Hf O Hf O Hf O O O Hf O O Hf O O Hf O Hf O O O Hf O O O O O O O O O O O Gd O Mo Mo O Gd Mo Mo O O O O O Mo O O Mo O O O", "tags": "01110110100100100000110011110000010110001101001101000110001101001101100012212112121121211212222111121122221221122221211121122112121112212211212211111111111111111111111111111", "positions_angstrom": [[3.617, 1.126, 7.22], [0.304, 1.866, 11.224], [8.06, 0.906, 11.652], [8.004, 1.021, 10.028], [2.63, 7.328, 5.393], [6.718, 4.658, 10.764], [3.177, 1.409, 11.288], [6.095, 4.151, 5.63], [8.043, 9.836, 12.021], [1.507, 3.139, 6.016], [9.418, 0.23, 5.847], [2.255, 8.406, 9.918], [2.141, 4.634, 5.777], [0.182, 6.115, 5.839], [6.225, 3.261, 10.025], [10.441, 2.784, 5.684], [6.279, 2.517, 5.82], [1.749, 6.162, 6.169], [7.219, 9.412, 6.699], [8.988, 1.961, 7.77], [3.674, 10.386, 11.258], [9.494, 1.549, 12.134], [2.459, 2.173, 5.119], [8.832, 9.543, 6.8], [6.294, 4.226, 12.269], [4.655, 8.081, 11.013], [8.589, 7.486, 11.032], [2.529, 8.502, 12.559], [9.32, 8.074, 6.404], [2.61, 7.685, 8.489], [4.846, 8.746, 6.16], [6.202, 2.205, 7.419], [6.778, 5.261, 6.621], [8.801, 8.464, 12.351], [9.443, 6.507, 6.775], [0.098, 1.103, 9.806], [6.823, 1.632, 12.341], [1.699, 2.822, 7.611], [9.465, 6.393, 8.407], [7.808, 2.2, 5.369], [1.172, 8.024, 13.25], [5.981, 6.029, 10.316], [3.26, 8.761, 5.936], [0.211, 6.083, 10.727], [5.09, 1.649, 5.104], [9.194, 1.832, 6.145], [2.899, 1.758, 9.738], [3.244, 8.848, 11.161], [9.324, 9.931, 8.298], [8.294, 4.975, 10.449], [3.969, 6.852, 8.802], [2.619, 8.9, 7.414], [6.53, 4.688, 8.12], [9.208, 1.04, 19.026], [5.69, 2.753, 12.723], [3.077, 2.262, 8.247], [6.088, 8.315, 7.066], [6.265, 6.781, 6.576], [9.226, 6.27, 10.075], [1.688, 1.461, 11.964], [3.602, 1.123, 5.589], [4.284, 2.34, 11.982], [8.343, 5.433, 6.276], [1.749, 6.509, 7.777], [10.409, 8.667, 12.492], [8.312, 8.132, 13.922], [5.746, 3.326, 8.498], [9.225, 0.899, 8.975], [5.221, 7.302, 9.722], [5.972, 8.356, 8.699], [3.092, 10.142, 5.086], [4.138, 3.494, 8.347], [4.059, 2.556, 20.992], [0.16, 7.83, 22.89], [0.208, 9.581, 24.845], [2.343, 0.75, 14.863], [1.574, 9.58, 23.37], [6.009, 8.427, 15.621], [6.426, 7.958, 19.219], [6.823, 2.573, 23.389], [0.053, 7.91, 20.676], [5.412, 0.828, 22.9], [10.472, 2.066, 17.712], [6.687, 0.816, 19.27], [9.415, 4.324, 24.481], [2.527, 9.701, 17.199], [8.267, 9.577, 24.91], [0.027, 4.205, 20.778], [1.389, 2.55, 21.24], [7.934, 4.323, 23.102], [8.18, 9.019, 17.23], [6.823, 6.074, 23.388], [3.01, 9.578, 24.904], [8.269, 6.077, 24.91], [1.574, 2.579, 23.367], [6.589, 9.571, 21.196], [5.143, 7.887, 20.786], [6.558, 2.529, 21.272], [2.942, 3.553, 14.903], [6.826, 9.575, 23.384], [1.343, 9.654, 21.23], [4.022, 9.556, 20.952], [5.453, 2.573, 24.861], [5.408, 4.322, 22.902], [1.573, 6.08, 23.37], [2.689, 7.83, 23.086], [8.828, 4.662, 19.867], [7.938, 7.825, 23.097], [9.413, 7.826, 24.48], [5.089, 4.293, 20.808], [6.558, 6.086, 21.214], [5.409, 7.818, 22.902], [8.268, 2.573, 24.914], [9.415, 0.826, 24.479], [5.454, 6.071, 24.861], [2.541, 9.611, 19.439], [0.158, 4.328, 22.889], [5.217, 0.799, 20.738], [2.455, 5.958, 17.197], [7.855, 3.909, 15.053], [0.21, 2.579, 24.846], [2.61, 2.46, 19.505], [2.337, 2.278, 17.317], [4.156, 4.327, 24.482], [5.453, 9.575, 24.851], [7.832, 2.649, 19.648], [0.874, 6.044, 21.111], [2.692, 0.827, 23.084], [8.858, 7.46, 19.694], [4.156, 7.826, 24.482], [4.098, 6.113, 20.62], [1.217, 0.837, 19.174], [10.422, 0.818, 20.783], [2.688, 4.332, 23.086], [0.209, 6.077, 24.847], [7.811, 9.484, 19.423], [0.162, 0.833, 22.888], [4.158, 0.826, 24.481], [3.798, 0.824, 19.216], [9.275, 9.657, 20.816], [7.94, 0.825, 23.094], [7.433, 6.066, 19.307], [3.011, 2.578, 24.897], [3.011, 6.08, 24.902], [0.594, 4.024, 13.404], [7.912, 5.621, 17.357], [0.078, 0.44, 16.41], [3.691, 7.9, 19.042], [8.464, 2.895, 17.511], [5.498, 2.73, 14.303], [1.173, 6.427, 13.379], [1.052, 8.301, 19.089], [2.706, 4.828, 11.693], [6.688, 2.109, 15.947], [3.485, 4.298, 19.204], [7.588, 8.979, 15.517], [1.038, 4.847, 11.91], [9.28, 2.504, 21.093], [1.417, 5.076, 15.238], [8.892, 4.614, 16.247], [1.547, 10.096, 15.822], [6.396, 4.16, 19.31], [0.051, 3.618, 16.316], [0.705, 3.459, 19.009], [7.527, 0.196, 15.136], [0.413, 3.447, 10.839], [3.72, 2.463, 16.095], [5.175, 6.016, 17.856], [4.966, 3.381, 16.898], [3.621, 6.096, 18.52], [4.685, 0.976, 15.989], [9.818, 5.913, 15.504], [1.176, 8.583, 14.817]]}, "structure_after_r2SCAN": {"cell_angstrom": [10.5, 10.5, 30.0], "elements": "O Si Si O O Si Si O O Si O O O O O O Si Si O O O O O Si O O O O O Si O O Si Si Si O O O O O Si O Si O O Si O Si O O O O O O Si Si Si O Si O Si O O O O O Si Si Si O O O O O O O Hf O O Hf Hf O Hf O Hf O O Hf O O O Hf O O Hf O Hf O O Hf O O O O Hf O O O Hf Hf O O O Hf O Hf O Hf O O O Hf O Hf O Hf O O O Hf O O Hf O O Hf O Hf O O O Hf O O O O O O O O O O O Gd O Mo Mo O Gd Mo Mo O O O O O Mo O O Mo O O O", "tags": "01110110100100100000110011110000010110001101001101000110001101001101100012212112121121211212222111121122221221122221211121122112121112212211212211111111111111111111111111111", "positions_angstrom": [[3.617, 1.126, 7.22], [0.345, 1.841, 11.187], [8.12, 0.895, 11.656], [8.026, 1.033, 10.037], [2.63, 7.328, 5.393], [6.731, 4.64, 10.755], [3.214, 1.402, 11.277], [6.095, 4.151, 5.63], [8.147, 9.819, 12.007], [1.507, 3.139, 6.016], [9.418, 0.23, 5.847], [2.271, 8.402, 9.923], [2.141, 4.634, 5.777], [0.182, 6.115, 5.839], [6.228, 3.246, 10.022], [10.441, 2.784, 5.684], [6.279, 2.517, 5.82], [1.749, 6.162, 6.169], [7.219, 9.412, 6.699], [8.988, 1.961, 7.77], [3.73, 10.389, 11.205], [9.546, 1.558, 12.128], [2.459, 2.173, 5.119], [8.832, 9.543, 6.8], [6.331, 4.206, 12.266], [4.682, 8.066, 11.009], [8.583, 7.461, 10.931], [2.58, 8.541, 12.545], [9.32, 8.074, 6.404], [2.61, 7.685, 8.489], [4.846, 8.746, 6.16], [6.202, 2.205, 7.419], [6.778, 5.261, 6.621], [8.85, 8.399, 12.246], [9.443, 6.507, 6.775], [0.12, 1.018, 9.804], [6.877, 1.6, 12.365], [1.699, 2.822, 7.611], [9.465, 6.393, 8.407], [7.808, 2.2, 5.369], [1.234, 7.91, 13.129], [5.99, 6.01, 10.314], [3.26, 8.761, 5.936], [0.225, 6.033, 10.655], [5.09, 1.649, 5.104], [9.194, 1.832, 6.145], [2.912, 1.763, 9.736], [3.286, 8.858, 11.14], [9.324, 9.931, 8.298], [8.306, 4.935, 10.428], [3.969, 6.852, 8.802], [2.619, 8.9, 7.414], [6.53, 4.688, 8.12], [9.448, 0.882, 18.75], [5.737, 2.729, 12.708], [3.077, 2.262, 8.247], [6.088, 8.315, 7.066], [6.265, 6.781, 6.576], [9.234, 6.227, 10.037], [1.722, 1.441, 11.944], [3.602, 1.123, 5.589], [4.328, 2.316, 11.983], [8.343, 5.433, 6.276], [1.749, 6.509, 7.777], [10.462, 8.544, 12.384], [8.348, 7.934, 13.762], [5.746, 3.326, 8.498], [9.237, 0.894, 8.973], [5.234, 7.285, 9.716], [5.972, 8.356, 8.699], [3.092, 10.142, 5.086], [4.138, 3.494, 8.347], [4.268, 2.275, 20.68], [0.332, 7.555, 22.57], [0.381, 9.306, 24.525], [2.508, 0.458, 14.593], [1.747, 9.305, 23.05], [6.065, 8.302, 15.479], [6.626, 7.66, 18.946], [6.996, 2.298, 23.069], [0.252, 7.649, 20.365], [5.584, 0.553, 22.58], [10.68, 1.89, 17.425], [6.92, 0.54, 18.982], [9.588, 4.049, 24.161], [2.721, 9.466, 16.963], [8.44, 9.302, 24.59], [0.237, 3.945, 20.478], [1.594, 2.282, 20.935], [8.107, 4.048, 22.782], [8.337, 8.765, 17.031], [6.996, 5.799, 23.068], [3.182, 9.303, 24.584], [8.442, 5.802, 24.59], [1.747, 2.304, 23.047], [6.774, 9.289, 20.898], [5.328, 7.624, 20.49], [6.75, 2.26, 20.965], [3.051, 3.348, 14.723], [6.999, 9.3, 23.064], [1.53, 9.38, 20.925], [4.226, 9.307, 20.665], [5.626, 2.298, 24.541], [5.58, 4.048, 22.582], [1.746, 5.805, 23.05], [2.862, 7.555, 22.766], [9.042, 4.398, 19.566], [8.11, 7.55, 22.777], [9.586, 7.551, 24.16], [5.282, 4.018, 20.503], [6.743, 5.802, 20.909], [5.582, 7.544, 22.582], [8.44, 2.298, 24.594], [9.588, 0.552, 24.159], [5.626, 5.796, 24.541], [2.74, 9.349, 19.162], [0.33, 4.053, 22.569], [5.422, 0.535, 20.424], [2.593, 5.748, 16.997], [8.062, 3.599, 14.768], [0.383, 2.304, 24.526], [2.823, 2.18, 19.208], [2.457, 1.964, 17.02], [4.329, 4.052, 24.162], [5.625, 9.3, 24.531], [8.06, 2.402, 19.389], [1.068, 5.781, 20.813], [2.864, 0.552, 22.764], [9.058, 7.179, 19.418], [4.329, 7.551, 24.162], [4.288, 5.845, 20.358], [1.437, 0.571, 18.907], [10.627, 0.57, 20.477], [2.86, 4.057, 22.766], [0.382, 5.802, 24.527], [7.987, 9.179, 19.153], [0.335, 0.558, 22.568], [4.33, 0.551, 24.161], [4.016, 0.552, 18.914], [9.486, 9.407, 20.471], [8.113, 0.551, 22.774], [7.639, 5.786, 19.02], [3.183, 2.303, 24.577], [3.183, 5.805, 24.582], [0.818, 3.898, 13.209], [8.078, 5.386, 17.062], [0.22, 0.249, 16.181], [3.917, 7.652, 18.795], [8.661, 2.689, 17.241], [5.542, 2.719, 14.292], [1.357, 6.315, 13.147], [1.276, 8.014, 18.796], [2.817, 4.762, 11.379], [6.853, 1.912, 15.835], [3.664, 4.036, 18.958], [7.668, 8.781, 15.349], [1.16, 4.772, 11.719], [9.491, 2.26, 20.827], [1.627, 4.97, 15.04], [9.07, 4.398, 15.939], [1.689, 9.882, 15.63], [6.605, 3.894, 19.021], [0.246, 3.482, 16.086], [0.946, 3.22, 18.731], [7.68, 0.002, 14.982], [0.439, 3.389, 10.681], [3.878, 2.181, 15.818], [5.332, 5.734, 17.578], [5.039, 3.004, 16.831], [3.798, 5.841, 18.287], [4.862, 0.712, 15.629], [9.95, 5.712, 15.167], [1.192, 8.34, 14.725]]}, "run_times": ["melt and quench of 2 cells with the learned potential PET-MAD, 64 runs (173 atoms): 2,677 to 6,083 s each on 4 vCPUs (AMD EPYC, Intel Xeon).", "r²SCAN relaxation in VASP, 128 runs (173 atoms): 1,698 to 10,120 s each on 16 vCPUs (AMD EPYC, Intel Xeon).", "HSE06 single point in VASP, 4 runs (173 atoms): 1,449 to 2,208 s each on 16 vCPUs (AMD EPYC, Intel Xeon)."]}